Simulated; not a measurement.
{"formula": "PaOSeCl", "space_group": "R3m", "property": "effective masses", "method": {"name": "r²SCAN+rVV10 without spin–orbit coupling or phonons, as the bare bands' conductivity masses, averaged over each edge's carriers at 300 K", "program": "The DFT code and BoltzTraP2 26.3.1"}, "notes": ["A carrier's mass is the harmonic mean over directions.", "The distance to the next band is the least at one k-point, among the states within 0.1 eV of the edge.", "In reality an actinide's 5f bands are much changed by spin–orbit coupling and by correlation, which are left out, so the figures for any edge that is made of them are only a rough guide.", "Coordinates of k are in the reciprocal axes of the conventional cell.", "The remaining notes are on the crystal's structure and ground state.", "Few compounds of Pa have been made, so a missing competing phase is likelier than usual.", "Where empty 5f levels set the gap, that in r²SCAN+rVV10 can be far narrower than a hybrid functional's, and we haven't tested it against measurement.", "With spin–orbit coupling a gap in r²SCAN+rVV10 is usually too narrow, so it needn't be nearer the real one than the gap without."], "caution": "Some of these results are doubtful; see the notes after them.", "structure": {"cell": {"a": 3.835, "c": 20.481}, "sites": [["Pa", "3a", 0, 0, 0], ["O", "3a", 0, 0, 0.3242], ["Se", "3a", 0, 0, 0.7564], ["Cl", "3a", 0, 0, 0.5693]], "relaxed_in": "r²SCAN+rVV10", "starting_structure": "a calculated one from the Alexandria database"}, "values": {"electron_mass_mₑ": 14, "electron_masses_by_direction_mₑ": {"in the ab plane": 10, "along c": 49}, "electron_density_of_states_mass_mₑ": 25, "effective_density_of_conduction_states_at_300_K_per_cm3": 3.1e+21, "conduction_bottom_at": "near k = (0.32, 0.36, 0.5)", "distance_to_the_next_conduction_band_eV": 0.12, "hole_mass_mₑ": 2.1, "hole_masses_by_direction_mₑ": {"in the ab plane": 1.6, "along c": 4.7}, "hole_density_of_states_mass_mₑ": 3.7, "effective_density_of_valence_states_at_300_K_per_cm3": 1.8e+20, "valence_top_at": "Γ", "distance_to_the_next_valence_band_eV": 0.0}, "ground_state": {"method": "r²SCAN+rVV10", "program": "dft", "energy_above_hull_meV_per_atom": 0, "magnetic_order": "none"}, "notes_on_the_results": {"notes": ["The conduction band comes within 0.02 eV of its bottom at a point near k = (0.31, 0.35, 1) too.", "Two bands meet at the valence top, to within 5 meV."], "on_the_method": {"known_error": "We have no test on bands as narrow as its electrons', whose masses depend strongly on the functional, and whose real carriers often hop as small polarons."}}, "run_times": {"this_property": ["r²SCAN+rVV10 single point with band energies, 7 runs (4 atoms, 108 k-points): from 6 s (bands at 1 k-point) to 25 s (bands at 320 k-points) on 4 vCPUs (Intel Xeon), summing to 87 s.", "BoltzTraP2, band interpolation and Boltzmann transport (4 atoms, 6 bands, 478 irreducible k-points): 28 s on 4 vCPUs (Intel Xeon).", "Together these used 7.7 vCPU-minutes."]}}